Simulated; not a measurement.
{"formula": "Sr2MgPtO6", "space_group": "R-3", "property": "quasiparticle band gap", "method": {"name": "G₀W₀ from r²SCAN+U, without phonons or spin–orbit coupling", "program": "VASP 6.6.1", "known_error": "We have no test of this start against measurement, and in our tests on 16 magnetic insulators of 3d metals, G₀W₀ from r²SCAN missed the measured gap, mostly an optical one, by 0.35 eV on average and by 1.1 at worst, and was usually too narrow, but in one more, which r²SCAN leaves nearly without a gap, it was 2.3 eV too narrow."}, "notes": ["The remaining notes are on the crystal's structure and ground state.", "Without a U, r²SCAN can turn an insulating oxide or halide with moments into a metal.", "The magnetic orders were compared without spin–orbit coupling, which is strong on Pt, and can change which is lowest.", "r²SCAN can give a metal moments that are too large, or that the real one lacks, and can choose the wrong order."], "caution": "The crystal's structure or ground state is in some doubt; see the notes after the results.", "structure": {"cell": {"a": 5.608, "c": 13.559}, "sites": [["Sr", "6c", 0, 0, 0.25], ["Mg", "3a", 0, 0, 0], ["Pt", "3b", 0, 0, 0.5], ["O", "18f", 0.0088, 0.4626, 0.2485]], "relaxed_in": "r²SCAN", "starting_structure": "a calculated one from the Open Quantum Materials Database"}, "values": {"band_gap_eV": null}, "ground_state": {"method": "r²SCAN", "program": "our DFT code", "energy_above_hull_meV_per_atom": 0, "band_gap_eV": 0.0, "band_gap_with_spin_orbit_eV": 0.0, "magnetic_order": "ferromagnetic", "kind_of_order_is_decided_in_this_method": false}, "notes_on_the_results": {"notes": ["G₀W₀ gives no result, since VASP's run in r²SCAN+U ended with no gap, and so would screen the crystal as a metal.", "The remaining notes are on the crystal's structure and ground state.", "The magnetic order is undecided, since the lowest states are too close to rank with confidence.", "By the formula's charges, its Pt has four 5d electrons, and in an octahedron spin–orbit coupling usually leaves such an ion with no moment (J = 0). So the real crystal may well have no moments on Pt, and no order of them. In our tests K₂OsBr₆ and Ba₂YIrO₆ kept their moments even with the coupling, though both are really non-magnetic (Warzanowski et al., doi:10.1103/PhysRevB.108.125120, 2023; and Hammerath et al., arXiv:1707.06027, 2017)."]}, "run_times": {"this_property": ["VASP, ground state for G₀W₀, unfinished (10 atoms, 4 k-points): 91 s on 16 vCPUs (AMD EPYC)."]}}